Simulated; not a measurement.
{"formula": "Mg2Zn15Al2", "space_group": "R-3m", "property": "optical response and colour of a metal", "method": {"name": "r²SCAN", "program": "dft", "known_error": "In our tests on 21 metals, its reflectance near 633 nm missed the measured one by 4 percentage points in the median, but by 19 to 28 in copper, TiN and AuAl₂, and in an earlier test by 38 in VN."}, "notes": ["The spectrum is that of independent particles, without local fields or spin–orbit coupling. The free electrons' damping isn't calculated, but taken as 0.1 eV. The transitions between bands are smeared by 0.1 eV, and their lifetimes, which would smooth peaks and dips, are left out.", "A reflectance is a flat surface's at normal incidence, and the colour is that of its mirror reflection in daylight. They and ε are means over polarisations. The film is free-standing and has that mean ε, and the sunlight is AM1.5G. The sphere is far smaller than the wavelength, and a value for a range is a mean over photon energy.", "The lowest plasmon is taken as the first energy at which ε₁ rises through zero with an ε₂ under 2, or under 5 if that zero is sharp. The strongest peak of energy loss can lie far higher. Over 8 eV ε₁ often grazes zero, so the plasmon can be many eV wide, and another zero could have counted. Its energy hasn't been tested against measurement."], "values": {"unscreened_plasma_energy_of_free_electrons_eV": 5.55, "polarisation_of_plasmon_and_onset": "none, as they are those of the mean ε", "lowest_plasmon_eV": 12.47, "interband_onset_eV": null, "reflectance_percent": {"450 nm": 81, "550 nm": 80, "633 nm": 78, "650 nm": 78}, "permittivity_at_633_nm": {"ε1": -31, "ε2": 42}, "interband_ε2": {"0.5 eV": 201, "0.75 eV": 103, "1 eV": 66, "1.25 eV": 64, "1.5 eV": 51, "2 eV": 40, "3 eV": 12, "5 eV": 2.0}, "plasmonic_quality_−ε1/ε2_at_633_nm": 0.73, "colour_CIELAB": {"L*": 92, "a*": -1, "b*": -1, "C*": 1}, "sunlight_absorbed_by_an_opaque_piece_percent": 21, "daylight_through_a_10_nm_film_percent": 9, "width_of_hyperbolic_range_eV": 0.0, "absorption_of_a_small_sphere_in_water_um2_per_um3": {"400 to 700 nm": 5.6, "700 to 1350 nm": 2.1}, "mean_interband_ε2_from_800_to_2500_nm": 88}, "structure": {"cell": {"a": 8.81, "c": 13.121}, "sites": [["Mg", "6c", 0, 0, 0.3665], ["Zn", "9d", 0.5, 0, 0.5], ["Zn", "18f", 0.3139, 0, 0], ["Zn", "18h", 0.1647, 0.8353, 0.4907], ["Al", "6c", 0, 0, 0.0991]], "relaxed_in": "r²SCAN", "starting_structure": "a calculated one from the Alexandria database"}, "ground_state": {"method": "r²SCAN", "program": "dft", "energy_above_hull_meV_per_atom": 42, "magnetic_order": "none"}, "notes_on_the_results": {"notes": ["The free electrons' plasma energy is 5.55 eV (5.6 across c and 5.5 along c). With the transitions between bands, the lowest plasmon lies at 12.47 eV, where the mean ε₁ rises through zero and ε₂, with the free electrons' part, is 0.62.", "The mean ε₂ of the transitions between bands is already over 1 at 0.3 eV, the lowest energy that is looked at, so no onset is given. A clear window, in which it stays under 1 just above the plasmon, is looked for only where the plasmon lies under 5 eV.", "The absorption of a small sphere of it in water has no strong, clear peak between 0.5 and 5 eV, but rises to 64 μm² per μm³ by 5 eV. The sphere's plasmon needs ε₁ near −3.5 and a small ε₂."]}, "run_times": {"this_property": ["r²SCAN single point with independent-particle optics (19 atoms, 200 k-points, 193 bands, k·p interpolation between the k-points): 8.3 min on 4 vCPUs (AMD EPYC)."]}}